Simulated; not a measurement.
{"formula": "Ca2HfVO6", "space_group": "P2_1/c", "property": "effective masses", "method": {"name": "r²SCAN+U without spin–orbit coupling or phonons, as the bare bands' conductivity masses, averaged over each edge's carriers at 300 K", "program": "The DFT code and BoltzTraP2 26.3.1"}, "notes": ["A carrier's mass is the harmonic mean over directions.", "The distance to the next band is the least at one k-point, among the states within 0.1 eV of the edge.", "A density-of-states mass is that of one band with both spins which would hold as many carriers.", "The moments are held in their order, which a real crystal may have lost at 300 K. Another order, even of nearly the same energy, can halve or double a heavy mass.", "Values are capped at 50 mₑ. A heavier mass is only rough, and the interpolation's noise can make it far too light.", "These masses can depend strongly on the U, and with the same U two codes differed by a quarter in one of our tests. Real carriers in such a crystal may hop as small polarons, which are left out.", "Coordinates of k are in the reciprocal axes of the conventional cell.", "The remaining notes are on the crystal's structure and ground state.", "r²SCAN+U can choose the wrong magnetic order, or give one to a crystal that really has none.", "A U can give moments to a compound with one d electron that really has none, as it does the metal SrVO₃, and VO₂, whose ions really pair."], "caution": "Some of these results are doubtful; see the notes after them.", "structure": {"cell": {"a": 5.431, "b": 5.534, "c": 9.508, "beta": 124.76}, "sites": [["Ca", "4e", 0.259, 0.0457, 0.7494], ["Hf", "2a", 0, 0, 0], ["V", "2d", 0.5, 0, 0.5], ["O", "4e", 0.1696, 0.0268, 0.2559], ["O", "4e", 0.2568, 0.6996, 0.0469], ["O", "4e", 0.354, 0.2185, 0.0441]], "relaxed_in": "r²SCAN+U (U = 1 eV on V)", "starting_structure": "a calculated one from the Alexandria database"}, "values": {"electron_mass_mₑ": 1.4, "electron_masses_by_direction_mₑ": {"along b": 0.75, "along a": 1.1, "normal to the ab plane": "over 50"}, "electron_density_of_states_mass_mₑ": 2.1, "effective_density_of_conduction_states_at_300_K_per_cm3": 7.7e+19, "conduction_bottom_at": "Γ", "distance_to_the_next_conduction_band_of_its_spin_eV": 0.0, "distance_to_the_conduction_bottom_of_the_other_spin_eV": 0.7, "hole_mass_mₑ": 6.9, "hole_masses_by_direction_mₑ": {"at 25° from [101]": 5.5, "at 10° from [10−1]": 7.1, "along b": 8.7}, "hole_density_of_states_mass_mₑ": 6.4, "effective_density_of_valence_states_at_300_K_per_cm3": 4e+20, "valence_top_at": "zone-boundary point k = (0.5, 0, 0)", "distance_to_the_next_valence_band_of_its_spin_eV": 0.0, "distance_to_the_valence_top_of_the_other_spin_eV": 1.59}, "ground_state": {"method": "r²SCAN+U", "program": "dft", "energy_above_hull_meV_per_atom": 26, "magnetic_order": "ferromagnetic"}, "notes_on_the_results": {"notes": ["Electrons, whose edge lies at Γ: 0.75 mₑ along b, 1.14 along a and 130 normal to the ab plane, with a harmonic mean of 1.35. Their density-of-states mass, that of one band with both spins which would hold as many carriers as all their valleys do, is 2.11 mₑ. At the edge's own wavevector, the next band of its spin lies 0.02 eV higher. Among the states within 0.1 eV of the edge, that vertical distance falls to zero. The other spin's edge lies about 0.70 eV higher.", "The gap of these bands, 0.90 eV, is well under HSE06's, 2.52, but HSE06 can overstate the gaps of such compounds, so either may be the nearer."], "on_the_method": {"known_error": "We have no test on magnets or on bands as narrow as its holes', whose masses depend strongly on the functional and the U, and whose real carriers often hop as small polarons."}}, "run_times": {"this_property": ["r²SCAN+U single point with band energies, 7 runs (20 atoms, 192 k-points, spin-polarised): from 25 s (bands at 8 k-points) to 95 s (bands at 303 k-points) on 16 vCPUs (AMD EPYC), summing to 6.3 min.", "BoltzTraP2, band interpolation and Boltzmann transport (20 atoms, 6 bands, 592 irreducible k-points): 30 s on 4 vCPUs (AMD EPYC).", "Together these used 1.7 vCPU-hours."]}}